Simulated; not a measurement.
{"formula": "TiVGeC", "space_group": "P-3m1", "property": "plasma frequency and Fermi velocity", "method": {"name": "r²SCAN", "program": "The DFT code and BoltzTraP2 26.3.1", "known_error": "In our tests on 28 metals, its plasma frequencies missed the measured ones by 13% in the median and were mostly too high, most of all in the magnets Fe and FeSn, at 1.7 and 2.6 times the measured."}, "notes": ["BoltzTraP2 interpolated the bands from 231 irreducible k-points. The sums over the Fermi surface are at 300 K, without spin–orbit coupling. The plasma frequency is Drude's, unscreened. All electrons are taken to have one mean free path λ, which isn't calculated. Correlations that make electrons heavier are left out."], "values": {"plasma_frequency_eV": 4.03, "rms_fermi_velocity_1e5_m_per_s": 4.74, "resistivity_times_mean_free_path_1e-16_ohm_m2": 15.1, "lowest_plasma_frequency_eV": 2.97, "highest_plasma_frequency_eV": 4.46, "resistivity_times_mean_free_path_along_best_axis_1e-16_ohm_m2": 12.1, "resistivity_times_mean_free_path_along_worst_axis_1e-16_ohm_m2": 30.3}, "structure": {"cell": {"a": 3.042, "c": 12.472}, "sites": [["Ti", "2d", "1/3", "2/3", 0.0935], ["V", "2d", "1/3", "2/3", 0.4162], ["Ge", "2d", "1/3", "2/3", 0.7402], ["C", "1a", 0, 0, 0], ["C", "1b", 0, 0, 0.5]], "relaxed_in": "r²SCAN", "starting_structure": "a calculated one, made by putting other elements into a structure from the Materials Project or the Crystallography Open Database and relaxing it with the learned potential PET-OMat"}, "ground_state": {"method": "r²SCAN", "program": "dft", "energy_above_hull_meV_per_atom": 3, "magnetic_order": "none"}, "notes_on_the_results": {"notes": ["The plasma frequency is 4.46 eV in the ab plane and 2.97 along c, with a root mean square of 4.03. On their own k-mesh, these sums have 0.35 states per eV and atom at the Fermi level.", "The resistivity times λ is 12.1 × 10⁻¹⁶ Ω m² in the ab plane and 30.3 along c, with a harmonic mean of 15.1."]}, "run_times": {"this_property": ["r²SCAN single point with band energies (8 atoms, 676 k-points, bands at 100 k-points): 15 s on 4 vCPUs (AMD EPYC).", "r²SCAN single point with band energies, 2 runs (8 atoms, 676 k-points): 6 s (bands at 231 k-points) and 9 s (bands at 320 k-points) on 16 vCPUs (AMD EPYC).", "BoltzTraP2, band interpolation and Boltzmann transport, 2 runs (8 atoms, 6 bands): 4 s (100 irreducible k-points) and 4 s (231 irreducible k-points) on 4 vCPUs (AMD EPYC).", "Together these used 5.5 vCPU-minutes."]}}